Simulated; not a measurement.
{"formula": "Sr3MnAs3", "space_group": "Pnma", "property": "phonon spectrum", "method": {"name": "harmonic phonons by finite displacements in r²SCAN+rVV10", "program": "The DFT code for the forces and phonopy 4.13 for the interpolation, with our own scripts for the force constants and sums", "known_error": "In our tests on crystals that r²SCAN makes magnetic metals, the highest optical frequency at Γ, without any longitudinal shift, was typically 4% from the measured one and at worst 19% (12 crystals), but it gave a stable ferromagnet (hcp Co) a large imaginary mode in two programs."}, "notes": ["The force constants are from frozen waves at 8 distinct wavevectors, on a superlattice that is at least 8 Å across. The softest waves were calculated again with more k-points.", "The electrons are smeared by 0.15 eV, which weakens any anomaly that comes from the Fermi surface.", "On a superlattice under 10 Å across the displacements may be off by 5% or more, since it has few of the long waves on which they rest.", "The sums over the modes are given whether or not the crystal survives to each temperature, and leave out anharmonicity, thermal expansion, the electrons' part and the spins' part.", "The k-points can move a metal's low modes far: in our tests a denser mesh raised one by half in one metal, and made a large imaginary one real in another.", "An instability that the Fermi surface causes between the calculated wavevectors could be missed, as could a weak one to a uniform strain.", "The Debye temperature is that of a Debye spectrum with the same mean frequency, and can lie far from the usual one, which rests on the sound waves.", "The dispersion's lines are in the reciprocal axes of the conventional cell, and run from Γ up to the wave that doubles the primitive cell. A point with * is interpolated, which is least sure for the lowest branches, and can make a real mode imaginary. On a superlattice under 10 Å across, a low mode with * can be off by half or more, as one was in our test of HfVGe.", "Wavevectors q are in the reciprocal axes of the conventional cell.", "The remaining notes are on the crystal's structure and ground state.", "r²SCAN+rVV10 can give a metal moments that are too large, or that the real one lacks, and can choose the wrong order."], "structure": {"cell": {"a": 12.681, "b": 4.446, "c": 13.835}, "sites": [["Sr", "4c", 0.073, 0.25, 0.1058], ["Sr", "4c", 0.2769, 0.25, 0.2854], ["Sr", "4c", 0.3594, 0.25, 0.9913], ["Mn", "4c", 0.0527, 0.25, 0.7037], ["As", "4c", 0.0335, 0.25, 0.3434], ["As", "4c", 0.1003, 0.25, 0.8826], ["As", "4c", 0.234, 0.25, 0.6232]], "relaxed_in": "r²SCAN+rVV10", "starting_structure": "a calculated one from the Alexandria database"}, "values": {"has_imaginary_modes": false, "highest_frequency_cm-1": 218, "optical_frequencies_at_gamma_cm-1": [42, 43, 46, 48, 51, 55, 55, 56, 64, 68, 68, 78, 80, 80, 80, 83, 85, 86, 87, 92, 93, 94, 95, 99, 100, 102, 104, 105, 106, 108, 109, 110, 112, 112, 114, 114, 118, 118, 119, 120, 121, 121, 126, 130, 136, 138, 138, 138, 142, 142, 143, 143, 146, 147, 148, 150, 150, 151, 153, 154, 158, 162, 162, 165, 169, 170, 171, 172, 173, 194, 196, 200, 206, 208, 212, 212, 213, 213, 214, 216, 217], "frequencies_at_zone_boundary_cm-1": {"q = (0, 0, 1/2)": [26, 26, 29, 29, 45, 45, 49, 49, 49, 49, 58, 58, 65, 65, 77, 77, 83, 83, 87, 87, 91, 91, 91, 91, 95, 95, 99, 99, 102, 102, 103, 103, 109, 109, 112, 112, 113, 113, 114, 114, 115, 115, 121, 121, 128, 128, 134, 134, 137, 137, 141, 141, 141, 141, 146, 146, 147, 147, 150, 150, 151, 151, 155, 155, 162, 162, 166, 166, 170, 170, 173, 173, 196, 196, 200, 200, 212, 212, 212, 212, 213, 213, 216, 216], "q = (1/2, 0, 0)": [27, 27, 28, 28, 41, 41, 49, 49, 50, 50, 59, 59, 72, 72, 76, 76, 81, 81, 82, 82, 85, 85, 93, 93, 95, 95, 101, 101, 102, 102, 103, 103, 110, 110, 111, 111, 111, 111, 114, 114, 117, 117, 125, 125, 126, 126, 131, 131, 136, 136, 140, 140, 144, 144, 147, 147, 148, 148, 150, 150, 150, 150, 155, 155, 162, 162, 167, 167, 171, 171, 172, 172, 195, 195, 203, 203, 211, 211, 212, 212, 213, 213, 217, 217], "q = (1/2, 0, 1/2)": [31, 31, 32, 32, 36, 36, 42, 42, 59, 59, 68, 68, 69, 69, 73, 73, 78, 78, 83, 83, 90, 90, 91, 91, 92, 92, 95, 95, 100, 100, 103, 103, 110, 110, 113, 113, 114, 114, 115, 115, 121, 121, 122, 122, 130, 130, 131, 131, 137, 137, 138, 138, 142, 142, 148, 148, 148, 148, 149, 149, 151, 151, 155, 155, 163, 163, 164, 164, 171, 171, 172, 172, 197, 197, 200, 200, 212, 212, 212, 212, 213, 213, 216, 216], "q = (0, 1/2, 0)": [63, 63, 64, 64, 73, 73, 76, 76, 79, 79, 80, 80, 80, 80, 83, 83, 83, 83, 91, 91, 94, 94, 98, 98, 98, 98, 101, 101, 107, 107, 107, 107, 111, 111, 113, 113, 113, 113, 116, 116, 119, 119, 126, 126, 126, 126, 129, 129, 137, 137, 138, 138, 141, 141, 142, 142, 148, 148, 148, 148, 164, 164, 165, 165, 167, 167, 168, 168, 173, 173, 178, 178, 190, 190, 191, 191, 210, 210, 211, 211, 213, 213, 213, 213], "q = (0, 1/2, 1/2)": [64, 64, 65, 65, 70, 70, 75, 75, 76, 76, 80, 80, 83, 83, 84, 84, 85, 85, 92, 92, 93, 93, 96, 96, 100, 100, 100, 100, 107, 107, 108, 108, 110, 110, 111, 111, 114, 114, 118, 118, 119, 119, 124, 124, 125, 125, 130, 130, 139, 139, 140, 140, 140, 140, 143, 143, 147, 147, 148, 148, 165, 165, 165, 165, 167, 167, 168, 168, 173, 173, 179, 179, 190, 190, 191, 191, 211, 211, 211, 211, 212, 212, 213, 213], "q = (1/2, 1/2, 0)": [65, 65, 65, 65, 74, 74, 74, 74, 79, 79, 79, 79, 81, 81, 81, 81, 89, 89, 89, 89, 95, 95, 95, 95, 98, 98, 98, 98, 107, 107, 107, 107, 112, 112, 112, 112, 118, 118, 118, 118, 120, 120, 120, 120, 127, 127, 127, 127, 138, 138, 138, 138, 144, 144, 144, 144, 146, 146, 146, 146, 164, 164, 164, 164, 168, 168, 168, 168, 176, 176, 176, 176, 190, 190, 190, 190, 210, 210, 210, 210, 213, 213, 213, 213], "q = (1/2, 1/2, 1/2)": [66, 66, 66, 66, 73, 73, 73, 73, 79, 79, 79, 79, 81, 81, 81, 81, 90, 90, 90, 90, 94, 94, 94, 94, 98, 98, 98, 98, 107, 107, 107, 107, 112, 112, 112, 112, 117, 117, 117, 117, 121, 121, 121, 121, 126, 126, 126, 126, 140, 140, 140, 140, 144, 144, 144, 144, 146, 146, 146, 146, 165, 165, 165, 165, 167, 167, 167, 167, 176, 176, 176, 176, 190, 190, 190, 190, 212, 212, 212, 212, 212, 212, 212, 212]}, "dispersion_cm-1": {"(ζ, 0, 0)": {"ζ = 0": [0, 0, 0, 42, 43, 46, 48, 51, 55, 55, 56, 65, 68, 69, 78, 80, 80, 80, 83, 85, 86, 87, 92, 93, 94, 95, 99, 100, 102, 104, 105, 106, 108, 109, 110, 112, 112, 114, 114, 118, 118, 119, 120, 121, 121, 126, 130, 136, 138, 138, 138, 142, 142, 143, 143, 146, 147, 148, 150, 150, 151, 153, 154, 158, 162, 162, 165, 169, 170, 171, 172, 173, 194, 196, 200, 206, 208, 212, 212, 213, 213, 214, 216, 217], "ζ = 1/4*": [14, 15, 22, 38, 40, 46, 47, 48, 52, 52, 60, 68, 69, 72, 73, 77, 79, 79, 82, 85, 87, 87, 94, 94, 94, 96, 98, 100, 102, 102, 104, 107, 108, 109, 110, 112, 112, 114, 115, 115, 116, 118, 121, 121, 126, 127, 129, 134, 136, 138, 140, 140, 142, 144, 144, 147, 147, 149, 149, 150, 151, 152, 154, 157, 162, 163, 165, 168, 171, 171, 172, 173, 194, 196, 201, 205, 209, 212, 212, 213, 213, 213, 217, 217], "ζ = 1/2": [27, 27, 28, 28, 41, 41, 49, 49, 50, 50, 59, 59, 72, 72, 76, 76, 81, 81, 82, 82, 85, 85, 93, 93, 95, 95, 101, 101, 102, 102, 103, 103, 110, 110, 111, 111, 111, 111, 114, 114, 117, 117, 125, 125, 126, 126, 131, 131, 136, 136, 140, 140, 144, 144, 147, 147, 148, 148, 150, 150, 150, 150, 155, 155, 162, 162, 167, 167, 171, 171, 172, 172, 195, 195, 203, 203, 211, 211, 212, 212, 213, 213, 217, 217]}, "(0, ζ, 0)": {"ζ = 0": [0, 0, 0, 42, 43, 46, 48, 51, 55, 55, 56, 65, 68, 69, 78, 80, 80, 80, 83, 85, 86, 87, 92, 93, 94, 95, 99, 100, 102, 104, 105, 106, 108, 109, 110, 112, 112, 114, 114, 118, 118, 119, 120, 121, 121, 126, 130, 136, 138, 138, 138, 142, 142, 143, 143, 146, 147, 148, 150, 150, 151, 153, 154, 158, 162, 162, 165, 169, 170, 171, 172, 173, 194, 196, 200, 206, 208, 212, 212, 213, 213, 214, 216, 217], "ζ = 1/4*": [44, 48, 53, 54, 54, 54, 57, 60, 69, 72, 72, 73, 75, 77, 80, 82, 83, 85, 89, 90, 94, 95, 96, 99, 99, 102, 102, 103, 103, 103, 105, 108, 109, 110, 112, 113, 114, 114, 116, 119, 121, 122, 122, 124, 126, 126, 127, 128, 129, 136, 138, 140, 140, 141, 142, 143, 146, 147, 148, 151, 156, 156, 158, 160, 164, 164, 166, 169, 171, 174, 174, 176, 191, 193, 196, 199, 207, 210, 210, 211, 213, 214, 216, 218], "ζ = 1/2": [63, 63, 64, 64, 73, 73, 76, 76, 79, 79, 80, 80, 80, 80, 83, 83, 83, 83, 91, 91, 94, 94, 98, 98, 98, 98, 101, 101, 107, 107, 107, 107, 111, 111, 113, 113, 113, 113, 116, 116, 119, 119, 126, 126, 126, 126, 129, 129, 137, 137, 138, 138, 141, 141, 142, 142, 148, 148, 148, 148, 164, 164, 165, 165, 167, 167, 168, 168, 173, 173, 178, 178, 190, 190, 191, 191, 210, 210, 211, 211, 213, 213, 213, 213]}, "(0, 0, ζ)": {"ζ = 0": [0, 0, 0, 42, 43, 46, 48, 51, 55, 55, 56, 65, 68, 69, 78, 80, 80, 80, 83, 85, 86, 87, 92, 93, 94, 95, 99, 100, 102, 104, 105, 106, 108, 109, 110, 112, 112, 114, 114, 118, 118, 119, 120, 121, 121, 126, 130, 136, 138, 138, 138, 142, 142, 143, 143, 146, 147, 148, 150, 150, 151, 153, 154, 158, 162, 162, 165, 169, 170, 171, 172, 173, 194, 196, 200, 206, 208, 212, 212, 213, 213, 214, 216, 217], "ζ = 1/4*": [13, 15, 23, 37, 41, 44, 47, 50, 53, 55, 57, 63, 66, 69, 72, 79, 81, 84, 85, 86, 86, 89, 92, 93, 95, 96, 98, 100, 102, 103, 105, 106, 107, 108, 109, 111, 113, 114, 114, 117, 117, 118, 121, 121, 124, 128, 130, 136, 137, 138, 139, 141, 142, 143, 143, 146, 147, 148, 150, 151, 151, 152, 153, 158, 162, 163, 165, 168, 170, 170, 172, 173, 194, 198, 199, 203, 210, 212, 212, 213, 213, 214, 216, 217], "ζ = 1/2": [26, 26, 29, 29, 45, 45, 49, 49, 49, 49, 58, 58, 65, 65, 77, 77, 83, 83, 87, 87, 91, 91, 91, 91, 95, 95, 99, 99, 102, 102, 103, 103, 109, 109, 112, 112, 113, 113, 114, 114, 115, 115, 121, 121, 128, 128, 134, 134, 137, 137, 141, 141, 141, 141, 146, 146, 147, 147, 150, 150, 151, 151, 155, 155, 162, 162, 166, 166, 170, 170, 173, 173, 196, 196, 200, 200, 212, 212, 212, 212, 213, 213, 216, 216]}}, "density_of_states": {"bin_width_cm-1": 20, "percent_of_modes": [0, 1, 5, 10, 15, 17, 13, 13, 11, 4, 10]}, "mean_frequency_cm-1": 127, "mean_frequency_by_element_cm-1": {"Sr": 110, "Mn": 168, "As": 129}, "debye_temperature_of_the_mean_frequency_K": 243, "widest_gap_cm-1": 11, "branch_groups": [{"branches": 72, "range_cm-1": [0, 179], "kinetic_energy_percent": {"Sr": 49, "As": 45}}, {"branches": 12, "range_cm-1": [190, 218], "kinetic_energy_percent": {"Mn": 61, "As": 32}}], "zero_point_energy_meV_per_atom": 23.5, "vibrational_free_energy_meV_per_atom": {"50 K": 23, "100 K": 17, "200 K": -7, "298 K": -43, "600 K": -197, "1000 K": -460}, "vibrational_entropy_J_per_K_mol_atoms": {"50 K": 5.2, "100 K": 15.4, "200 K": 30.2, "298 K": 39.7, "600 K": 56.8, "1000 K": 69.5}, "isochoric_heat_capacity_J_per_K_mol_atoms": {"50 K": 10.2, "100 K": 18.8, "200 K": 23.1, "298 K": 24.1, "600 K": 24.7, "1000 K": 24.9}, "isochoric_specific_heat_at_298_K_J_per_g_K": 0.311, "mean_on_site_force_constant_N_per_m": {"Sr": 70, "Mn": 101, "As": 82}, "rms_displacement_along_one_axis_at_298_K_Å": {"Sr": 0.107, "Mn": 0.1, "As": 0.104}, "rms_displacement_along_one_axis_at_0_K_Å": {"Sr": 0.045, "Mn": 0.047, "As": 0.045}, "rms_displacement_by_axis_at_298_K_Å": {"Sr": {"a": 0.11, "b": 0.106, "c": 0.107}, "Mn": {"a": 0.104, "b": 0.095, "c": 0.101}, "As": {"a": 0.111, "b": 0.096, "c": 0.104}}}, "ground_state": {"method": "r²SCAN+rVV10", "program": "dft", "energy_above_hull_meV_per_atom": 57, "magnetic_order": "ferromagnetic"}, "notes_on_the_results": {"notes": ["The zone's boundary is listed only where a wave doubles the cell. The softest mode there has 48% of its kinetic energy on Sr and 42% on As, and moves the atoms mostly along a.", "The forces are those of its calculated ferromagnetic order at 0 K."]}, "run_times": {"this_property": ["r²SCAN+rVV10 single point, 144 runs (spin-polarised): from 29 s (28 atoms, 48 k-points) to 15 min (56 atoms, 64 k-points) on 16 vCPUs, summing to 10 h.", "phonopy, phonon spectrum and thermal properties from given force constants (28 atoms): 1 s on 4 vCPUs (AMD EPYC).", "phonopy, phonon density of states from given force constants (28 atoms): 1 s on 4 vCPUs (AMD EPYC).", "phonopy, phonon dispersion from given force constants (28 atoms): 1 s on 4 vCPUs (AMD EPYC).", "Together these used 166 vCPU-hours."]}}